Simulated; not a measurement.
{"formula": "SrBiO2Br", "space_group": "Cmcm", "property": "point defect", "of": {"defect": "O vacancy"}, "method": {"name": "HSE06 supercell at one k-point, with the atoms held where r²SCAN left them after a search in PBEsol, and corrected for its size", "program": "VASP 6.6.1, with our DFT code for the band gap and the permittivities, and pydefect 0.10.1 for the correction", "known_error": "Seven anion vacancies' levels were 0.5 eV from measured ones on average."}, "notes": ["Charges from +2 to −2 were calculated, in a supercell of 60 atoms whose images lie 11.3 Å apart. There, at one mean-value k-point, away from Γ, VASP relaxed eleven defect structures with PBEsol, and then, with r²SCAN, the best at each charge that the defect held. A relaxation stops, often at its first step in the second functional, once it is predicted to gain under 4 meV more in the first or 8 meV in the second, and that gain is counted. One that runs out of steps may have up to 50 meV left. The size correction (after Kumagai and Oba) uses a static permittivity of 9.1 to 16.6 by axis.", "In such a compound of Bi, HSE06's gap may be too wide as well as too narrow, and the levels' depths err with it.", "The remaining notes are on the crystal's structure and ground state.", "With spin–orbit coupling a gap in r²SCAN is usually too narrow, so it needn't be nearer the real one than the gap without."], "values": {"host_band_gap_eV": 4.25, "stable_charges": [2, 0, -1], "further_charges_may_be_stable": true, "transition_levels": [{"charges": "+2/0", "above_valence_band_eV": 2.12, "below_conduction_band_eV": 2.14}, {"charges": "0/-1", "above_valence_band_eV": 3.9, "below_conduction_band_eV": 0.35}]}, "structure": {"cell": {"a": 5.8, "b": 12.925, "c": 5.674}, "sites": [["Sr", "4c", 0, 0.1029, 0.25], ["Bi", "4c", 0, 0.4217, 0.25], ["O", "8e", 0.268, 0, 0], ["Br", "4c", 0, 0.7555, 0.25]], "relaxed_in": "r²SCAN", "starting_structure": "a measured one from the Crystallography Open Database"}, "ground_state": {"method": "r²SCAN", "program": "our DFT code", "energy_above_hull_meV_per_atom": 0, "magnetic_order": "none"}, "notes_on_the_results": {"notes": ["VASP then ran HSE06 on five of the defect's structures and on the perfect cell, with the atoms held. Those are the states that were stable in r²SCAN or might become so, and the hybrid hasn't tested any other charge. The valence-band top is the perfect cell's highest level, moved by r²SCAN's step from its k-point to the true top, and the gap of 4.3 eV is HSE06's by our DFT code. These values leave out spin–orbit coupling, which narrows the ground state's gap by 0.23 eV.", "As the Fermi level rises through the gap, the defect's charge goes from +2 to 0, then −1. (+2/0) lies 2.12 eV above the valence-band top and 2.14 eV below the conduction-band bottom. It takes more than one electron at once, but there the charge +1 lies 0.06 eV higher, so near that a negative U isn't shown. (0/−1) lies 3.90 eV above the valence-band top and 0.35 eV below the conduction-band bottom.", "Counting from the valence-band top, the study from r²SCAN's energies, in the same gap, has (+2/0) at 2.06 eV; (0/−1) at 3.91 eV.", "At a charge of +2, its 2 nearest Bi (at first 2.20 Å away) move about 0.25 Å outwards, and its 2 nearest Sr (at first 2.49 Å away) move about 0.25 Å outwards. At a charge of 0, its 2 nearest Bi (at first 2.20 Å away) move about 0.15 Å inwards, and its 2 nearest Sr (at first 2.49 Å away) move about 0.15 Å outwards. At a charge of −1, with one unpaired electron and 67% of the atoms' spin on two Bi, its 2 nearest Bi (at first 2.20 Å away) move about 0.15 Å inwards, and its 2 nearest Sr (at first 2.49 Å away) move about 0.1 Å outwards.", "The remaining notes are on the crystal's structure and ground state.", "Without spin–orbit coupling, a wide gap in r²SCAN of an oxide of Bi is typically within about 10% of the measured edge of absorption."]}, "run_times": {"this_property": ["Our DFT code, r²SCAN single point (10 atoms, 48 k-points): 7 s on 4 vCPUs (AMD EPYC).", "Our DFT code, HSE06 single point with band energies (10 atoms, 36 k-points, bands at 2 k-points): 43 s on 16 vCPUs (Intel Xeon).", "Our DFT code, r²SCAN single point with band energies (10 atoms, 90 k-points, bands at 4 k-points): 9 s on 4 vCPUs (Intel Xeon).", "Our DFT code, r²SCAN DFPT Γ-point phonons, permittivity and Born charges with their ground state (10 atoms, 48 k-points, further k-points of its own for the field's response): 22 s on 16 vCPUs (AMD EPYC).", "pydefect, finite-size charge corrections, 17 runs: 2 to 3 s each on 4 vCPUs, summing to 38 s.", "Its runs, timed or not, include those on the perfect crystal, and the semilocal search for the defect's structures."]}}